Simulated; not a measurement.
{"formula": "Bi3FeMo2O12", "space_group": "C2/c", "property": "the electronic and static permittivities, Born charges and optical vibrations at Γ", "method": {"name": "the dielectric response, starting from the crystal as relaxed in B3LYP", "program": "our DFT code", "run_in": "B3LYP", "as_run": ["Our DFT code calculated the response to a field by perturbation theory in B3LYP, for the relaxed crystal, in its magnetic order and averaged over that order's domains."], "by_quantity": ["birefringence: B3LYP, of the electrons alone, at long wavelengths; in size", "refractive index: B3LYP, of the electrons alone, at long wavelengths"], "in_general": "Perturbation theory gives the electronic permittivity and, except in most magnets, the Born charges. Where it can't take the ground state's functional, another stands in. Harmonic vibrations give the ions' part. Against measurements, r²SCAN's electronic permittivity was typically 5% off (HSE06's 2%), at worst 31% high or 66% low, and the top frequency 3%. Across 120 crystals, r²SCAN's static permittivity was typically 4% off below 20, and 21% above. Our DFT code gives the electrons' response and force constants. A repeat uses VASP. Our own scripts take slopes where runs give only forces or Berry phases, impose symmetry and sum rules, find the modes, and apply Gonze and Lee's formulas."}, "structure": {"cell": {"a": 17.118, "b": 11.946, "c": 5.348, "beta": 107.49}, "sites": [["Bi", "4e", 0, 0.1618, 0.25], ["Bi", "8f", 0.1508, 0.3906, 0.4041], ["Fe", "4e", 0, 0.6196, 0.25], ["Mo", "8f", 0.1693, 0.1295, 0.9312], ["O", "8f", 0.0482, 0.3005, 0.5229], ["O", "8f", 0.0879, 0.4574, -0.0008], ["O", "8f", 0.0935, 0.0507, 0.711], ["O", "8f", 0.1165, 0.2092, 0.1233], ["O", "8f", 0.2147, 0.2119, 0.7425], ["O", "8f", 0.2478, 0.0451, 0.1416]], "relaxed_in": "B3LYP", "starting_structure": "a calculated one from the Materials Project"}, "values": {"electronic_permittivity": 4.91, "static_permittivity": null, "refractive_index": 2.215, "birefringence": 0.113, "lowest_optical_vibration_at_Γ_in_cm⁻¹": null, "highest_vibration_at_Γ_without_the_longitudinal_shift_in_cm⁻¹": null, "highest_vibration_at_Γ_with_the_longitudinal_shift_in_cm⁻¹": null}, "notes_on_the_results": {"notes": ["Our DFT code calculated the response to a field by perturbation theory in B3LYP, for the relaxed crystal, in its magnetic order and averaged over that order's domains.", "Electronic permittivity ε∞, with the ions held: 4.60 along b, and from 5.02 to 5.10 in the plane of a and c, with a mean of 4.91. Well below the gap and above the vibrations, the mean gives a refractive index of 2.215, and the birefringence is 0.113.", "Born charges in e, as means over directions, with their range over an element's sites: Bi +4.88 to +4.90, Fe +3.43, Mo +5.21, O −2.71 to −1.97.", "The run for the vibrations at Γ was stopped at our time limit, so neither they nor the static permittivity are given."]}, "run_times": {"this_calculation": ["Our DFT code, B3LYP DFPT Γ-point phonons with their ground state, unfinished (72 atoms, 8 k-points, spin-polarised): 20 h on 32 vCPUs (AMD EPYC).", "Our DFT code, B3LYP single point (72 atoms, 8 k-points, spin-polarised): 5.6 min on 16 vCPUs (AMD EPYC).", "Our DFT code, B3LYP DFPT permittivity and Born charges with their ground state (72 atoms, 8 k-points, spin-polarised): 4.2 h on 32 vCPUs (AMD EPYC).", "Together these used 776 vCPU-hours."]}}